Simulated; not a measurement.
{"material": "amorphous B₇₈H₁₂Si₁₀ at 2.146 g/cm³", "nominal_atomic_percent": {"B": 78.0, "H": 12.0, "Si": 10.0}, "how_its_cells_were_made": "Learned potentials (NEPs) cooled 6 melts of about 109 atoms (starting temperature 2100 to 2300 K) at 4.7 to 21 K/ps, at the stated density. Of several coolings of each, the amorphous one of lowest energy was annealed by the learned potential PET-MAD. The amorphous ones were 6 from NEP89. VASP, in r²SCAN+rVV10 without spin, then relaxed each glass's atoms at 0 K. Springs hindered gas molecules from forming while it was hot. The density is an input. So fast a quench leaves far more dangling bonds than a real film has, and the composition may really crystallise or unmix.", "cell": "Number 1 of 6. One cell's values scatter about the glass's.", "atoms_in_the_cell": {"B": 85, "H": 13, "Si": 11}, "structure": {"method": "A learned potential's quench, last relaxed in r²SCAN+rVV10 by our DFT code.", "cubic_cell_side_angstrom": 9.865, "positions_angstrom": {"B": [[3.16, 1.82, 2.21], [1.46, 7.94, 8.84], [9.29, 6.16, 4.12], [0.26, 6.97, 5.31], [8.39, 4.26, 0.63], [7.38, 1.19, 1.17], [9.7, 3.85, 9.36], [4.3, 7.57, 3.31], [3.66, 4.51, 3.29], [8.92, 0.34, 0.83], [1.48, 5.9, 5.97], [0.05, 6.32, 6.85], [7.68, 0.32, 9.52], [3.44, 8.86, 0.96], [7.26, 9.25, 3.94], [8.2, 1.55, 8.07], [3.59, 7.42, 9.63], [9.85, 7.25, 8.29], [1.17, 4.2, 5.4], [3.35, 8.25, 6.05], [2.96, 6.62, 6.51], [6.3, 8.58, 5.09], [6.75, 1.79, 9.35], [3.76, 2.51, 5.8], [7.79, 2.98, 1.57], [5.28, 2.5, 4.86], [8.05, 4.45, 8.84], [2.89, 1.02, 8.31], [9.58, 3.19, 1.25], [1.94, 9.33, 7.82], [8.94, 1.74, 1.83], [4.51, 6.21, 0.64], [3.2, 2.62, 7.47], [0.24, 9.06, 8.23], [0.63, 9.58, 6.67], [1.69, 6.77, 2.0], [4.3, 3.99, 4.89], [1.94, 1.87, 3.5], [4.81, 1.72, 3.23], [3.01, 7.73, 7.91], [4.91, 8.69, 2.07], [5.35, 6.93, 2.04], [0.45, 8.65, 5.22], [9.47, 4.09, 6.39], [0.19, 5.84, 2.37], [0.13, 2.18, 8.57], [9.53, 3.45, 4.77], [0.82, 4.04, 2.22], [4.84, 7.7, 4.89], [0.19, 1.63, 0.41], [3.3, 0.68, 3.51], [4.78, 9.34, 5.69], [8.44, 4.62, 4.46], [0.25, 4.64, 3.72], [4.32, 1.02, 4.96], [6.88, 6.24, 2.42], [9.37, 0.53, 9.04], [4.05, 3.25, 2.14], [8.31, 5.86, 1.48], [2.07, 7.71, 0.52], [7.45, 6.03, 4.2], [8.4, 6.89, 2.87], [1.9, 7.56, 4.94], [2.6, 1.27, 5.0], [1.59, 6.38, 7.76], [6.34, 6.78, 5.39], [2.55, 7.5, 3.37], [2.56, 3.41, 4.57], [3.56, 6.09, 2.51], [1.34, 1.09, 6.16], [9.44, 8.1, 6.7], [1.91, 8.48, 2.04], [7.2, 3.08, 8.21], [2.36, 3.38, 2.75], [6.94, 3.51, 0.03], [1.98, 9.32, 5.75], [9.4, 9.6, 4.14], [5.07, 7.87, 0.55], [8.94, 3.36, 7.83], [5.15, 3.54, 3.45], [2.02, 2.76, 6.19], [8.59, 8.47, 3.3], [3.36, 8.98, 2.82], [2.8, 6.12, 0.78], [1.58, 2.07, 7.69]], "H": [[3.62, 3.51, 8.16], [6.36, 2.4, 5.36], [8.27, 8.34, 6.57], [6.33, 3.26, 7.42], [1.35, 1.35, 0.75], [8.0, 1.04, 6.99], [5.05, 5.36, 0.04], [5.59, 1.54, 9.17], [6.38, 6.42, 6.62], [4.36, 3.58, 1.05], [9.01, 5.4, 6.68], [5.92, 4.0, 0.31], [1.91, 5.43, 8.37]], "Si": [[4.55, 5.74, 5.77], [3.05, 0.85, 0.42], [6.16, 0.38, 2.52], [9.75, 1.63, 3.71], [6.95, 4.23, 2.96], [0.13, 9.26, 2.16], [4.14, 9.49, 7.63], [6.54, 8.52, 7.0], [1.33, 4.83, 0.51], [8.23, 6.43, 9.27], [6.72, 8.35, 9.31]]}}, "density": {"method": "It's an input.", "g_per_cm3": 2.15}, "pressure": {"method": "The static pressure at that density, in r²SCAN+rVV10 by our DFT code.", "known_error": "It was within 1.5 GPa of VASP's in 19 films. It depends on the quench, and isn't a prediction of a deposited film's stress.", "gpa": -0.8}, "thermal_conductivity": {"method": "Calculated by the harmonic theory of Allen and Feldman, in r²SCAN+rVV10 without spin, by our plane-wave PAW DFT code. That relaxed the cell's atoms again at its volume, to 0.003 eV/Å, and found its force constants by perturbation theory, at 500 eV and the k-point (¼, ¼, ¼). They were interpolated to 4×4×4 wavevectors. The long-ranged forces of the Born charges are left out in this cell, where the filled and empty levels at that k-point, which may be a defect's, lie within 0.5 eV, and the levels there are smeared by 0.05 eV. A mode's diffusivity sums its couplings to the others by the heat flux, and we gave that sum's delta function a Gaussian's standard deviation of 2 meV, which is four spacings of the lower half of the modes. The modes have Bose–Einstein statistics, and the structure is frozen at every temperature. Anharmonicity, the long free paths of sound waves, any electrons' heat and a film's interfaces are left out.", "known_error": "It failed its check, and can read far too low. For 17 films of silicon nitride, silicon and carbon at room temperature, it gave a median 0.7 of the measured value, and 0.4 to 1.0 for eight in ten. It told them apart no better than one constant does. Hydrogenated silicon came out at a third of the measured value, and a bulk diamond-like carbon at under a tenth. Three carbon films read 0.8 to 1.5 at room temperature, and 0.4 to 0.9 at 100 K.", "cautions": ["Some of these results are doubtful; see the notes after them."], "at_300_k_w_per_m_k": 1.02, "along_x_y_and_z_at_300_k_w_per_m_k": [0.871, 1.14, 1.04], "by_temperature_w_per_m_k": {"100 K": 0.389, "150 K": 0.614, "200 K": 0.789, "250 K": 0.92, "300 K": 1.02, "400 K": 1.14, "500 K": 1.22, "600 K": 1.27}, "notes_on_the_results": {"cautions": ["In this cell, halving or doubling the Gaussian changes the value at 100 K by 20%."]}}, "run_times": ["r²SCAN+rVV10 relaxation, perturbation theory and Allen–Feldman sums in our DFT code (109 atoms): 376 s on 16 vCPUs (AMD EPYC)."]}